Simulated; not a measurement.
{"material": "amorphous SiO₂/largely crystalline HfO₂ with an oxide layer of 75% Ti and 25% Ce", "family": "dipole layers between amorphous silica and largely crystalline hafnia", "design": {"dopant": "Ti", "codopant": "Ce", "share": 25}, "added_cations_1e14_per_cm2": {"Ce": 1.81, "Ti": 5.44}, "method": "Learned potentials made this structure. NEP89 quenched the two films, and PET-MAD relaxed them, and then, with every mass set to 25 u, melted the middle of the stack at 5000 K, held it at 3200 K for 4.5 ps, cooled it to 1400 K in 9 ps and then to 100 K, and relaxed it. r²SCAN at 500 eV (PAW, Γ point, dipole correction) then relaxed it for up to 12 steps, towards 0.12 eV/Å. Atoms tagged 0 stayed where the potentials put them, and those tagged 2 moved as one body. The undoped stacks' and crystalline oxides' values were calculated beforehand in the DFT code, with the same PAW files. A threshold shift is the vacuum step of a blank, which is the same stack with a layer of HfO₂, less this stack's.", "check_against_measurements": "This method missed its check: for six elements, differences between mean shifts were 0.32 V off, where 0.25 was allowed and predicting no change gives 0.44. That supports a large change's direction, and not its size. The other quantities are unchecked. No measured shift was compared for Ce. Measured with Ti alone, in other stacks: about +0.25 V for 1 nm of its oxide (Maeng et al., Applied Physics Letters 96, 082905, 2010).", "limits": "There is no silicon channel, gate metal or fixed charge, and the layer was put at the interface by hand. The potentials have no explicit long-range electrostatics. PET-MAD's energies favour large dipoles more than r²SCAN's do, so it probably exaggerates differences between layers. The slab's free faces can set its gap. The melt's height is fixed by an assumed volume for each oxide, which the added thickness mostly repeats.", "note": "This is one small glass. Its step scatters from glass to glass by 0.6 to 1.2 V, depending on the layer, so only the mean of many is a prediction. A state's shares are as the DFT code divides it among the atoms, and another division would give other shares.", "zero_of_the_shifts": "The blank only adds HfO₂ to HfO₂, which should shift nothing, yet its vacuum step lies 0.26 ± 0.05 V from that of the stack with no layer, for an unknown cause. So the zero of these shifts is unsure by about that much, and those from the blank were mostly more negative than the measured ones.", "threshold_shift_of_all_cells_V": {"mean": -0.278, "standard_error": 0.061, "cells": 122, "mean_from_the_stack_with_no_layer": -0.015}, "r2SCAN": {"vacuum_step_hafnia_less_silica_eV": -0.443, "slab_gap_eV": 1.364, "highest_filled_state_shares": {"O": 0.95, "Si": 0.0, "Hf": 0.05, "Ti": 0.0, "Ce": 0.0}, "lowest_empty_state_shares": {"O": 0.03, "Si": 0.0, "Hf": 0.0, "Ti": 0.0, "Ce": 0.97}, "threshold_shift_V": -0.331, "largest_force_left_eV_per_angstrom": 0.082, "dopants": {"Ce": {"effective_coordination_number": 3.9, "oxygen_bond_angstrom": 2.173, "share_of_its_oxygens_on_Si": 0.33, "share_of_its_oxygens_on_Hf": 0.67}, "Ti": {"effective_coordination_number": 4.33, "oxygen_bond_angstrom": 1.875, "share_of_its_oxygens_on_Si": 0.35, "share_of_its_oxygens_on_Hf": 0.61}}, "Si_O_Si_bridges": 42, "oxygens_on_one_Si": 12, "O_O_bonds": 0}, "structure_from_the_learned_potentials": {"cell_angstrom": [10.5, 10.5, 29.0], "elements": "O O O O O O Si O O O O Si O Si O O O O O O Si Si O O O Si O O Si Si O O Si O O O Si Si O O O Si O Si O Si O O O O O Si Si Si O O Si Si O Si O Si O Si O O O Si O O O Si O O O Hf O O O Hf Hf Hf O O O Hf Hf O O O O O O O O O O O Hf O O Hf O Hf O Hf O O Hf Hf O O Hf O O Hf Hf Hf O O O O O Hf Hf Hf O O O O O O Hf O O O Hf Hf O O Hf Hf O O O Ti O O Ti Ce O Ti O Ce O O O O Ti Ti O Ti O O O O O O", "tags": "100011010110110101000100011010111101001101001011100110001101101100100010121122221211212212122221111112212112212121122112222121111212211211122212111111111111111111111111", "positions_angstrom": [[1.431, 7.217, 12.206], [0.661, 9.747, 8.117], [6.392, 0.08, 5.852], [7.056, 6.276, 7.742], [0.495, 9.741, 12.214], [6.454, 4.758, 9.682], [3.548, 4.322, 8.364], [1.866, 1.936, 12.389], [1.014, 5.761, 5.494], [2.02, 9.036, 10.346], [9.104, 8.055, 12.759], [2.032, 4.522, 5.793], [5.09, 6.757, 11.163], [7.036, 9.219, 9.884], [0.21, 8.219, 5.999], [8.766, 2.137, 9.428], [8.786, 9.761, 6.842], [3.844, 5.267, 9.615], [6.623, 9.384, 8.267], [3.448, 2.837, 9.012], [7.683, 5.137, 8.673], [5.247, 8.214, 11.869], [4.848, 4.446, 7.395], [6.923, 8.059, 5.917], [3.56, 4.6, 5.142], [10.257, 6.357, 9.493], [9.632, 1.402, 11.916], [0.083, 6.417, 7.906], [1.582, 10.205, 9.332], [8.781, 2.547, 7.867], [7.601, 7.814, 10.528], [5.172, 4.146, 11.825], [4.219, 8.586, 14.575], [4.054, 8.52, 12.928], [0.452, 0.403, 5.739], [2.642, 4.844, 12.1], [10.4, 6.648, 6.296], [6.131, 1.59, 6.42], [0.778, 5.438, 10.363], [1.141, 5.966, 15.505], [1.228, 3.154, 5.344], [1.283, 5.618, 11.9], [7.602, 1.926, 6.979], [0.953, 1.858, 6.305], [10.306, 7.825, 10.214], [5.069, 4.354, 5.788], [8.819, 5.691, 9.678], [5.614, 9.362, 10.728], [0.256, 5.047, 13.045], [2.431, 1.623, 6.915], [10.278, 2.245, 7.36], [0.601, 0.976, 12.568], [9.376, 0.968, 10.363], [3.51, 1.493, 8.107], [5.62, 2.829, 5.468], [5.017, 1.381, 7.573], [7.79, 7.35, 12.132], [0.6, 4.707, 14.581], [8.871, 6.285, 5.809], [5.161, 5.236, 10.585], [0.488, 0.731, 10.004], [7.275, 6.494, 6.151], [7.581, 5.757, 12.461], [0.877, 8.414, 11.299], [2.263, 4.556, 7.405], [8.531, 4.134, 7.735], [8.264, 10.28, 10.226], [10.399, 9.663, 6.672], [6.222, 5.468, 5.396], [3.064, 0.186, 8.916], [2.762, 9.02, 15.191], [7.186, 9.444, 6.732], [8.75, 10.498, 17.75], [4.078, 10.245, 23.846], [10.468, 6.544, 19.976], [3.314, 3.298, 13.143], [9.314, 2.599, 21.845], [7.574, 7.805, 23.801], [7.58, 10.248, 23.849], [5.825, 3.846, 23.429], [1.866, 3.028, 19.726], [7.576, 1.188, 22.324], [4.595, 7.143, 15.298], [6.305, 3.126, 18.855], [4.075, 2.552, 23.796], [4.583, 2.019, 18.392], [4.08, 6.433, 22.323], [9.327, 0.069, 22.035], [4.114, 1.062, 20.192], [4.074, 4.996, 23.854], [0.791, 9.347, 20.237], [2.32, 2.592, 21.844], [0.58, 4.992, 23.858], [9.322, 7.846, 21.843], [5.829, 0.07, 22.032], [4.202, 6.229, 20.222], [1.368, 3.949, 17.868], [6.917, 5.052, 15.399], [3.887, 7.586, 18.803], [9.014, 3.246, 18.422], [5.959, 0.496, 18.294], [5.829, 9.098, 23.421], [5.823, 2.596, 21.841], [1.422, 8.217, 16.585], [7.575, 4.997, 23.858], [9.343, 4.88, 19.705], [0.944, 1.333, 20.196], [0.57, 2.55, 23.799], [9.324, 3.847, 23.433], [6.016, 9.736, 19.881], [5.828, 5.317, 22.039], [3.85, 3.661, 19.501], [7.577, 6.436, 22.329], [5.628, 8.329, 18.342], [0.339, 0.643, 14.131], [2.331, 9.095, 23.421], [0.581, 6.43, 22.326], [5.572, 4.739, 19.833], [8.556, 5.709, 17.861], [2.336, 7.842, 21.837], [7.569, 2.554, 23.801], [4.084, 7.803, 23.794], [9.328, 5.32, 22.046], [2.374, 10.377, 19.674], [4.077, 1.184, 22.321], [8.348, 4.106, 16.57], [10.322, 8.476, 15.213], [9.824, 4.051, 15.311], [0.979, 10.324, 16.609], [0.585, 7.801, 23.793], [7.504, 0.722, 20.262], [2.328, 5.314, 22.036], [9.328, 9.099, 23.426], [1.938, 3.688, 14.751], [7.702, 8.41, 19.58], [0.578, 10.242, 23.852], [9.785, 8.36, 19.752], [7.799, 1.59, 18.475], [3.966, 4.424, 16.716], [2.325, 0.066, 22.032], [0.576, 1.182, 22.326], [2.326, 3.846, 23.429], [2.584, 9.046, 18.092], [5.83, 7.845, 21.837], [6.991, 2.862, 13.604], [6.466, 4.466, 13.314], [2.501, 6.634, 17.548], [7.636, 7.954, 16.742], [9.702, 9.454, 13.873], [2.328, 0.962, 15.812], [2.567, 1.473, 18.215], [8.942, 9.185, 16.56], [4.73, 4.569, 14.235], [6.056, 1.182, 14.941], [7.459, 5.704, 20.182], [10.204, 8.209, 17.736], [6.537, 8.112, 12.856], [4.224, 1.678, 13.865], [2.232, 4.955, 16.77], [7.168, 7.096, 18.252], [7.407, 2.312, 16.495], [5.155, 5.484, 15.809], [4.043, 9.099, 20.148], [8.348, 10.05, 14.897], [5.292, 9.713, 14.986], [4.405, 1.621, 16.412], [0.481, 4.124, 20.428], [5.706, 5.849, 18.017]]}, "structure_after_r2SCAN": {"cell_angstrom": [10.5, 10.5, 29.0], "elements": "O O O O O O Si O O O O Si O Si O O O O O O Si Si O O O Si O O Si Si O O Si O O O Si Si O O O Si O Si O Si O O O O O Si Si Si O O Si Si O Si O Si O Si O O O Si O O O Si O O O Hf O O O Hf Hf Hf O O O Hf Hf O O O O O O O O O O O Hf O O Hf O Hf O Hf O O Hf Hf O O Hf O O Hf Hf Hf O O O O O Hf Hf Hf O O O O O O Hf O O O Hf Hf O O Hf Hf O O O Ti O O Ti Ce O Ti O Ce O O O O Ti Ti O Ti O O O O O O", "tags": "100011010110110101000100011010111101001101001011100110001101101100100010121122221211212212122221111112212112212121122112222121111212211211122212111111111111111111111111", "positions_angstrom": [[1.431, 7.162, 12.172], [0.661, 9.747, 8.117], [6.392, 0.08, 5.852], [7.056, 6.276, 7.742], [0.506, 9.698, 12.212], [6.448, 4.752, 9.667], [3.548, 4.322, 8.364], [1.877, 1.843, 12.482], [1.014, 5.761, 5.494], [2.028, 9.008, 10.333], [9.078, 8.029, 12.627], [2.032, 4.522, 5.793], [5.077, 6.768, 11.125], [7.013, 9.227, 9.876], [0.21, 8.219, 5.999], [8.775, 2.128, 9.425], [8.786, 9.761, 6.842], [3.836, 5.286, 9.597], [6.623, 9.384, 8.267], [3.448, 2.837, 9.012], [7.683, 5.137, 8.673], [5.212, 8.218, 11.843], [4.848, 4.446, 7.395], [6.923, 8.059, 5.917], [3.56, 4.6, 5.142], [10.254, 6.347, 9.482], [9.629, 1.369, 11.917], [0.083, 6.417, 7.906], [1.587, 10.189, 9.335], [8.781, 2.547, 7.867], [7.558, 7.801, 10.463], [5.144, 4.158, 11.795], [4.076, 8.506, 14.529], [3.989, 8.481, 12.875], [0.452, 0.403, 5.739], [2.627, 4.774, 12.039], [10.4, 6.648, 6.296], [6.131, 1.59, 6.42], [0.794, 5.411, 10.298], [0.996, 5.931, 15.398], [1.228, 3.154, 5.344], [1.278, 5.568, 11.837], [7.602, 1.926, 6.979], [0.953, 1.858, 6.305], [10.31, 7.813, 10.195], [5.069, 4.354, 5.788], [8.815, 5.69, 9.68], [5.596, 9.381, 10.722], [0.2, 4.993, 12.926], [2.431, 1.623, 6.915], [10.278, 2.245, 7.36], [0.584, 0.918, 12.583], [9.372, 0.953, 10.362], [3.51, 1.493, 8.107], [5.62, 2.829, 5.468], [5.017, 1.381, 7.573], [7.741, 7.33, 12.061], [0.508, 4.661, 14.469], [8.871, 6.285, 5.809], [5.156, 5.245, 10.566], [0.486, 0.704, 10.017], [7.275, 6.494, 6.151], [7.543, 5.753, 12.402], [0.886, 8.379, 11.284], [2.263, 4.556, 7.405], [8.531, 4.134, 7.735], [8.245, 10.277, 10.233], [10.399, 9.663, 6.672], [6.222, 5.468, 5.396], [3.064, 0.186, 8.916], [2.586, 8.889, 15.115], [7.186, 9.444, 6.732], [8.617, 10.39, 17.705], [3.858, 10.163, 23.641], [10.258, 6.483, 19.82], [3.364, 3.282, 13.083], [9.094, 2.516, 21.639], [7.354, 7.722, 23.595], [7.36, 10.165, 23.644], [5.605, 3.764, 23.223], [1.668, 2.935, 19.546], [7.357, 1.105, 22.118], [4.459, 7.04, 15.202], [6.099, 3.031, 18.646], [3.855, 2.47, 23.59], [4.385, 1.941, 18.134], [3.86, 6.35, 22.118], [9.107, -0.014, 21.83], [3.945, 0.951, 19.956], [3.854, 4.913, 23.649], [0.558, 9.274, 20.089], [2.1, 2.51, 21.638], [0.36, 4.91, 23.653], [9.102, 7.764, 21.638], [5.609, -0.013, 21.826], [4.006, 6.104, 20.01], [1.254, 3.761, 17.629], [6.847, 5.05, 15.302], [3.678, 7.496, 18.643], [8.83, 3.159, 18.268], [5.758, 0.427, 18.036], [5.61, 9.015, 23.216], [5.603, 2.513, 21.635], [1.218, 7.953, 16.446], [7.355, 4.914, 23.653], [9.143, 4.817, 19.549], [0.739, 1.25, 19.989], [0.35, 2.468, 23.594], [9.104, 3.764, 23.228], [5.764, 9.692, 19.675], [5.609, 5.234, 21.834], [3.658, 3.536, 19.316], [7.357, 6.353, 22.123], [5.416, 8.224, 18.176], [0.254, 0.572, 14.132], [2.111, 9.012, 23.216], [0.361, 6.347, 22.121], [5.373, 4.62, 19.661], [8.41, 5.628, 17.7], [2.116, 7.759, 21.631], [7.35, 2.471, 23.596], [3.864, 7.72, 23.589], [9.108, 5.237, 21.841], [2.156, 10.249, 19.512], [3.857, 1.101, 22.116], [8.249, 4.025, 16.418], [10.163, 8.31, 15.065], [9.746, 3.964, 15.179], [0.606, 10.12, 16.526], [0.365, 7.718, 23.588], [7.254, 0.659, 20.061], [2.108, 5.232, 21.831], [9.108, 9.016, 23.221], [1.89, 3.72, 14.677], [7.476, 8.36, 19.417], [0.358, 10.159, 23.647], [9.556, 8.301, 19.595], [7.607, 1.518, 18.296], [3.899, 4.253, 16.631], [2.105, -0.016, 21.827], [0.356, 1.1, 22.12], [2.106, 3.763, 23.224], [2.343, 8.913, 17.92], [5.61, 7.762, 21.631], [7.097, 2.9, 13.54], [6.464, 4.454, 13.29], [2.374, 6.463, 17.395], [7.51, 7.926, 16.61], [9.614, 9.384, 13.79], [2.038, 0.724, 15.844], [2.369, 1.302, 18.021], [8.854, 9.135, 16.462], [4.702, 4.427, 14.226], [5.966, 1.114, 14.738], [7.241, 5.639, 19.986], [10.029, 8.028, 17.598], [6.514, 8.115, 12.812], [4.56, 1.695, 13.361], [2.162, 4.776, 16.579], [7.001, 7.044, 18.091], [7.251, 2.245, 16.319], [5.086, 5.422, 15.802], [3.818, 8.996, 19.981], [8.267, 10.017, 14.8], [5.126, 9.649, 14.947], [4.109, 1.551, 16.109], [0.302, 4.057, 20.208], [5.577, 5.739, 17.801]]}, "run_times": ["melt and quench of 2 cells with the learned potential PET-MAD, 64 runs (168 atoms): 2,931 to 5,860 s each on 4 vCPUs (AMD EPYC).", "r²SCAN relaxation, 128 runs (168 atoms): 215 to 11,271 s each on 16 vCPUs (AMD EPYC, Intel Xeon).", "HSE06 single point, 4 runs (168 atoms): 455 to 694 s each on 16 vCPUs (AMD EPYC)."]}